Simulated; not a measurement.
{"formula": "Sr3NiGe2O8", "space_group": "P-3m1", "property": "band gap and magnetic moments under pressure", "method": {"name": "r²SCAN+U (U = 2.4 eV on Ni), from cells of slightly less and more volume with the shape and atoms relaxed, at 0 K", "program": "dft", "known_error": "In our tests of r²SCAN on nine mostly stiff crystals without moments, the gap's dE/d ln V was on average 1.0 eV from the measured one and its dE/dP 7 meV per GPa, though a soft crystal's error per GPa can be many times that, and those tests say nothing of a magnet's slopes."}, "notes": ["The remaining notes are on the crystal's structure and ground state.", "In our tests on oxides of divalent Mn or Ni, the gap in r²SCAN with a U was mostly too narrow, by up to 1.8 eV.", "r²SCAN+U can choose the wrong magnetic order, or give one to a crystal that really has none."], "caution": "Some of these results are doubtful; see the notes after them.", "values": {"gap_slope_with_pressure_meV_per_GPa": null, "gap_slope_with_log_volume_eV": null, "least_direct_gap_slope_with_log_volume_eV": null, "log_moment_slope_with_log_volume": -0.01, "hydrostatic_bulk_modulus_GPa": 104}, "structure": {"cell": {"a": 5.554, "c": 7.055}, "sites": [["Sr", "1a", 0, 0, 0], ["Sr", "2d", "1/3", "2/3", 0.3551], ["Ni", "1b", 0, 0, 0.5], ["Ge", "2d", "1/3", "2/3", 0.7879], ["O", "2d", "1/3", "2/3", 0.0296], ["O", "6i", 0.1666, 0.8334, 0.6851]], "relaxed_in": "r²SCAN+U (U = 2.4 eV on Ni)", "starting_structure": "a calculated one from the Alexandria database"}, "ground_state": {"method": "r²SCAN+U", "program": "dft", "energy_above_hull_meV_per_atom": 44, "band_gap_eV": 4.21, "magnetic_order": "antiferromagnetic"}, "notes_on_the_results": {"notes": ["With 2% less and more volume (steps of 0.02 in ln V), and the shape and atoms relaxed, in the same magnetic order, the pressure changes by +2.18 and −2.00 GPa, which is a bulk modulus of 104 GPa. Each 1% of volume changes a by 0.38% and c by 0.25%.", "The r²SCAN+U gap changes by +23 meV when squeezed and by −31 meV when stretched. Those make no single slope. The squeezed side alone gives a dE/d ln V of −1.15 eV and the stretched side −1.57, and neither counts as a result.", "The least direct gap changes by +47 meV when squeezed and by −56 meV when stretched. Those make no single slope. The squeezed side alone gives a dE/d ln V of −2.34 eV and the stretched side −2.81, and neither counts as a result.", "The integral of the spin density's size, which is 0.15 μB per atom, changes by +0.02% when squeezed and by −0.02% when stretched, so d ln m/d ln V is −0.01.", "Its elastic constants didn't settle whether the structure is mechanically stable, and these results are for it with its symmetry kept."]}, "run_times": {"this_property": ["r²SCAN+U relaxation in a fixed cell, 7 runs (28 atoms, 96 k-points, spin-polarised): from 34 s (3 steps) to 71 s (7 steps) on 16 vCPUs (AMD EPYC), summing to 6.0 min.", "r²SCAN+U single point with band energies, 3 runs (28 atoms, 96 k-points, bands at 34 k-points, spin-polarised): 33 to 34 s each on 16 vCPUs (AMD EPYC), summing to 1.7 min.", "Together these used 2.0 vCPU-hours."]}}